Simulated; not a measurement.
{"formula": "YNi2B2", "space_group": "C2/c", "property": "electric field gradients and quadrupole couplings", "method": {"name": "r²SCAN", "program": "our DFT code", "known_error": "In our tests on 74 crystals, 83 quadrupole couplings of various elements lay typically 10% from the measured ones, and within 25% four times in five, though small ones can be far off."}, "notes": ["The gradients are for atoms at rest. Vzz is the tensor's principal value of largest size. A coupling is the size of eQVzz/h, for the isotope's tabulated quadrupole moment Q (Stone, IAEA, INDC(NDS)-0833, 2021).", "The gradient at Ni is less sure than the known error says. In our repeats of gradients over 0.3 × 10²¹ V/m² that passed our other checks, our DFT code's and VASP's sizes differed by over a quarter at 17 of 48 sites of Ni and 12 of 44 of Ir, against 4% of all others."], "caution": "Some of these results are doubtful; see the notes after them.", "values": {"sites": {"Y": {"Vzz_1e21_V_per_m2": 6.45, "asymmetry": 0.0}, "Ni": {"Vzz_1e21_V_per_m2": -2.42, "asymmetry": 0.94, "isotope": "61Ni", "quadrupole_coupling_size_MHz": 9.47, "highest_NQR_line_MHz": 5.38}, "B": {"Vzz_1e21_V_per_m2": 0.84, "asymmetry": 0.56, "Vzz_axis": "at 82° to its shortest bond (to B)", "isotope": "11B", "quadrupole_coupling_size_MHz": 0.821, "highest_NQR_line_MHz": 0.431}}}, "structure": {"cell": {"a": 8.372, "b": 5.286, "c": 6.796, "beta": 126.97}, "sites": [["Y", "4e", 0, 0.1181, 0.25], ["Ni", "8f", 0.125, 0.406, 0.7005], ["B", "8f", 0.1708, 0.3258, 0.0265]], "relaxed_in": "r²SCAN", "starting_structure": "a calculated one from the Materials Project"}, "ground_state": {"method": "r²SCAN", "program": "our DFT code", "energy_above_hull_meV_per_atom": 0, "magnetic_order": "none"}, "notes_on_the_results": {"notes": ["By Löwdin's projections, B's p orbital along the axis of Vzz holds 0.90 electrons, and the two across it 0.97 each on average. These counts move charge from anions to cations, so they compare only between sites with like neighbours, and to about 0.03 electron. So small an imbalance says little about the gradient.", "At Y and Ni, a coarser mesh of k-points may change the gradient by up to a quarter, or by 0.04 × 10²¹ V/m² where it is small.", "Where the asymmetry is near 1, Vzz's sign and axis say little."]}, "run_times": {"this_property": ["Our DFT code, r²SCAN single point with electric field gradients, 2 runs (10 atoms): 8 s (1,536 k-points) and 25 s (3,468 k-points) on 16 vCPUs (AMD EPYC).", "Our DFT code, r²SCAN single point (10 atoms, 720 k-points): 9 s on 16 vCPUs (AMD EPYC).", "Together these used 11 vCPU-minutes."]}}